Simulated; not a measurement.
{"formula": "Sr2GaSn3", "space_group": "Pmm2", "property": "plasma frequency and Fermi velocity", "method": {"name": "r²SCAN", "program": "The DFT code and BoltzTraP2 26.3.1", "known_error": "In our tests on 28 metals, its plasma frequencies missed the measured ones by 13% in the median and were mostly too high, most of all in the magnets Fe and FeSn, at 1.7 and 2.6 times the measured."}, "notes": ["BoltzTraP2 interpolated the bands from 480 irreducible k-points. The sums over the Fermi surface are at 300 K, without spin–orbit coupling. The plasma frequency is Drude's, unscreened. All electrons are taken to have one mean free path λ, which isn't calculated. Correlations that make electrons heavier are left out."], "structure": {"cell": {"a": 4.493, "b": 4.718, "c": 8.879}, "sites": [["Sr", "1a", 0, 0, 0], ["Sr", "1c", 0.5, 0, 0.4913], ["Ga", "1b", 0, 0.5, 0.334], ["Sn", "1b", 0, 0.5, 0.6368], ["Sn", "1d", 0.5, 0.5, 0.1775], ["Sn", "1d", 0.5, 0.5, 0.8347]], "relaxed_in": "r²SCAN", "starting_structure": "a calculated one from the Alexandria database"}, "values": {"plasma_frequency_eV": 4.55, "rms_fermi_velocity_1e5_m_per_s": 8.21, "resistivity_times_mean_free_path_1e-16_ohm_m2": 20.5, "lowest_plasma_frequency_eV": 3.38, "highest_plasma_frequency_eV": 5.96, "resistivity_times_mean_free_path_along_best_axis_1e-16_ohm_m2": 13.5, "resistivity_times_mean_free_path_along_worst_axis_1e-16_ohm_m2": 30.1}, "ground_state": {"method": "r²SCAN", "program": "dft", "energy_above_hull_meV_per_atom": 111, "magnetic_order": "none"}, "notes_on_the_results": {"notes": ["The plasma frequency is 5.96 eV along c, 3.91 along a and 3.38 along b, with a root mean square of 4.55. On their own k-mesh, these sums have 0.37 states per eV and atom at the Fermi level.", "The resistivity times λ is 13.5 × 10⁻¹⁶ Ω m² along c, 25.6 along a and 30.1 along b, with a harmonic mean of 20.5."]}, "run_times": {"this_property": ["r²SCAN single point with band energies (6 atoms, 252 k-points, bands at 80 k-points): 47 s on 4 vCPUs (Intel Xeon).", "r²SCAN single point with band energies, 4 runs (6 atoms, 252 k-points): from 4 s (bands at 198 k-points) to 23 s (bands at 320 k-points) on 16 vCPUs, summing to 58 s.", "BoltzTraP2, band interpolation and Boltzmann transport, 3 runs (6 atoms, 5 bands): from 6 s (80 irreducible k-points) to 7 s (198 irreducible k-points) on 4 vCPUs (AMD EPYC), summing to 19 s.", "Together these used 20 vCPU-minutes."]}}